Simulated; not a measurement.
{"material": "Ru(0001) on Si₂N₂O(010) (sinoite structure)", "family": "metal films on covalent crystals", "design": {"metal": "Ru(0001)", "substrate": "Si2N2O(010)"}, "interface": "Ru(0001) on Si₂N₂O(010) (sinoite structure)", "metal_structure": "hcp", "model": "A clean film on a clean face, at 0 K. It is strained to a common cell with at least six of its atoms to a layer, and never to a smaller one or a multiple of that, even where the two lattices match, so it usually meets the face at many different sites. The work of adhesion is the work to part them, or twice the metal's surface energy if that is less. The contact angle follows from it by the Young–Dupré equation.", "method": "r²SCAN+rVV10 with PAW at 450 eV, in the DFT code. The learned potential PET-MAD searched for the face's reconstruction and the film's placing, and DFT relaxed the lowest that it found, with the ceramic's lower half held and the film's outer layers rigid. There is no dipole correction. Each material's crystal and surface energy, and an insulator's band edges, were calculated once beforehand, and aren't among this design's timed runs.", "check_against_measurements": {"summary": "This method failed its check. The work of adhesion was compared with published wetting, mostly read at second hand. Nearly all is of liquid drops, whose works were divided by 0.78, the median ratio of the liquids' measured tensions to the calculated surface energies. On 27 pairs, changes were 0.65 J/m² off, where 0.45 was allowed and predicting none gives 0.61, and the values were 0.7 J/m² too high on average, perhaps because the measured faces were oxidised. Changes of metal on one crystal were 0.44 off, against 0.70, and changes of crystal 0.92, against 0.36. The angle was not scored, and the height and the barrier are unchecked. Only six of the listed crystals were compared, and no film of Sb, Bi or a compound.", "properties": {}}, "known_limit": "The work to part is the strained film's, while the metal's surface energy is the unstrained one. The contact angle, the cap on the work of adhesion and any interface energy therefore mix the two, and may be biased where the strain changes the film's area by over 5%, as it does in this cell. The size of that bias wasn't calculated.", "work_of_adhesion_J_per_m2": 2.61, "work_to_part_J_per_m2": 2.61, "work_to_part_before_sides_relax_J_per_m2": 3.91, "work_to_part_by_PET_MAD_J_per_m2": 1.96, "given_back_as_sides_relax_J_per_m2": {"film": 0.1, "ceramic": 1.19}, "contact_angle_degrees": 101, "metal_surface_energy_J_per_m2": 3.24, "ceramic_surface_energy_mean_of_both_faces_J_per_m2": 2.42, "first_layer_above_highest_ceramic_atom_angstrom": 1.82, "first_layer_to_nearest_ceramic_atom": {"Ru–N": {"least_angstrom": 2.04, "mean_angstrom": 2.66, "film_atoms": 13, "film_atoms_near_the_least": 6, "near_means_within_angstrom": 0.35}, "Ru–Si": {"least_angstrom": 2.34, "mean_angstrom": 2.87, "film_atoms": 13, "film_atoms_near_the_least": 6, "near_means_within_angstrom": 0.35}, "Ru–O": {"least_angstrom": 2.25, "mean_angstrom": 3.3, "film_atoms": 13, "film_atoms_near_the_least": 1, "near_means_within_angstrom": 0.35}}, "in_the_top_angstrom_of_a_cell_of_the_bare_face": "2 N, 2 O and 2 Si", "area_angstrom2": 85.9, "film_principal_strains": [0.0534, -0.003], "angle_as_laid_between_film_shortest_in_plane_bond_and_face_shortest_repeat_degrees": 14.7, "k_mesh": [3, 3, 1], "electron_barrier_with_HSE06_edges_eV": 4.23, "ceramic_HSE06_gap_on_its_mesh_eV": 6.68, "barrier_range_over_the_middle_atoms_eV": 0.34, "barrier_definition": "The bulk's HSE06 conduction edge, lined up on the electrostatic potential at the slab's middle atoms, less the slab's r²SCAN+rVV10 Fermi level. The range is the span of those atoms' line-ups. That span is between single sites of a thin, relaxed slab, and isn't the mean's error. In 173 test designs the innermost atoms alone moved the mean by at most about 0.25 eV.", "bulk_HSE06_and_r2SCAN_edges_seconds_on_16_CPUs": 11, "crystals": ["Si₂N₂O is indexed in Cmc21, with a = 8.867 Å, b = 5.481 Å, c = 4.845 Å, as DFT relaxed it. It started from the Crystallography Open Database's entry 2000185, which PET-MAD relaxed first."], "structure_relaxed_by_PET_MAD": {"cell_angstrom": [[0.0, -9.69, 0.0], [8.867, -4.845, 0.0], [0.0, 0.0, 26.169]], "elements": ["N", "N", "N", "N", "Si", "Si", "Si", "Si", "O", "O", "O", "O", "Si", "Si", "Si", "Si", "N", "N", "N", "N", "N", "N", "N", "N", "Si", "Si", "Si", "Si", "O", "O", "O", "O", "Si", "Si", "Si", "Si", "N", "N", "N", "N", "N", "N", "N", "N", "Si", "Si", "Si", "Si", "O", "O", "O", "O", "Si", "Si", "Si", "Si", "N", "N", "N", "N", "Ru", "Ru", "Ru", "Ru", "Ru", "Ru", "Ru", "Ru", "Ru", "Ru", "Ru", "Ru", "Ru", "Ru", "Ru", "Ru", "Ru", "Ru", "Ru", "Ru", "Ru", "Ru", "Ru", "Ru", "Ru", "Ru", "Ru", "Ru", "Ru", "Ru", "Ru", "Ru", "Ru", "Ru", "Ru", "Ru", "Ru", "Ru", "Ru", "Ru", "Ru", "Ru", "Ru", "Ru", "Ru", "Ru", "Ru", "Ru", "Ru", "Ru", "Ru", "Ru"], "positions_angstrom": [[2.544, -5.568, 5.5], [2.544, -10.413, 5.5], [6.322, -5.568, 5.5], [6.322, -10.413, 5.5], [2.965, -7.06, 5.893], [2.965, -2.215, 5.893], [5.901, -7.06, 5.892], [5.901, -11.905, 5.892], [4.433, -7.669, 5.568], [4.433, -2.824, 5.568], [8.867, -4.967, 6.425], [8.867, -9.812, 6.425], [1.602, -9.708, 6.689], [1.602, -4.863, 6.689], [7.265, -9.708, 6.689], [7.265, -4.863, 6.689], [2.018, -8.028, 6.904], [2.018, -3.183, 6.904], [6.849, -8.028, 6.904], [6.849, -12.873, 6.904], [6.95, -5.59, 8.267], [6.95, -10.435, 8.267], [1.917, -5.59, 8.267], [1.917, -10.435, 8.267], [7.304, -7.266, 8.415], [7.304, -12.11, 8.415], [1.562, -7.265, 8.415], [1.562, -2.42, 8.415], [0.0, -2.687, 8.77], [0.0, -7.532, 8.77], [4.435, -5.056, 9.129], [4.432, -9.981, 9.204], [6.012, -9.711, 9.514], [6.008, -4.826, 9.488], [2.853, -9.701, 9.506], [2.858, -4.844, 9.502], [6.337, -8.023, 9.625], [6.406, -12.856, 9.679], [2.515, -8.023, 9.62], [2.479, -3.175, 9.67], [2.535, -5.596, 11.021], [2.458, -10.475, 11.014], [6.34, -5.596, 10.995], [6.408, -10.444, 11.047], [2.815, -7.275, 11.153], [2.869, -2.437, 11.192], [5.949, -7.263, 11.13], [6.045, -12.114, 11.21], [4.389, -7.543, 11.485], [4.458, -2.655, 11.449], [8.848, -5.233, 12.106], [8.913, -9.639, 11.448], [1.624, -9.716, 12.318], [1.506, -4.839, 12.206], [7.437, -9.554, 12.145], [7.225, -4.951, 12.316], [1.844, -8.035, 12.296], [2.082, -3.213, 12.529], [6.878, -7.937, 12.361], [6.881, -12.935, 12.513], [4.69, -8.859, 14.369], [5.362, -11.434, 14.41], [7.997, -12.225, 14.29], [10.856, -12.912, 14.334], [6.021, -14.001, 14.291], [8.822, -14.883, 14.371], [11.466, -15.54, 14.344], [6.758, -16.773, 14.229], [9.597, -17.459, 14.322], [12.109, -18.167, 14.331], [7.417, -19.359, 14.468], [10.148, -20.088, 14.419], [4.029, -15.937, 14.367], [11.994, -14.064, 16.379], [3.825, -11.852, 16.42], [6.557, -12.568, 16.415], [9.263, -13.304, 16.375], [4.504, -14.446, 16.389], [7.184, -15.183, 16.366], [9.962, -15.942, 16.414], [5.224, -17.032, 16.381], [7.922, -17.745, 16.396], [10.632, -18.537, 16.416], [5.8, -9.96, 16.446], [8.583, -10.743, 16.443], [11.348, -21.156, 16.427], [4.713, -8.864, 18.541], [5.395, -11.473, 18.541], [8.123, -12.218, 18.541], [10.852, -12.964, 18.541], [6.077, -14.082, 18.541], [8.805, -14.827, 18.541], [11.534, -15.572, 18.541], [6.759, -16.691, 18.541], [9.487, -17.436, 18.541], [12.216, -18.181, 18.541], [7.441, -19.299, 18.541], [10.169, -20.045, 18.541], [4.031, -15.945, 18.541], [11.988, -14.082, 20.669], [3.804, -11.846, 20.669], [6.532, -12.591, 20.669], [9.26, -13.336, 20.669], [4.486, -14.454, 20.669], [7.214, -15.2, 20.669], [9.942, -15.945, 20.669], [5.168, -17.063, 20.669], [7.896, -17.809, 20.669], [10.624, -18.554, 20.669], [5.85, -9.982, 20.669], [8.578, -10.728, 20.669], [11.306, -21.163, 20.669]]}, "structure_relaxed_by_DFT": {"cell_angstrom": [[0.0, -9.69, 0.0], [8.867, -4.845, 0.0], [0.0, 0.0, 26.169]], "elements": ["N", "N", "N", "N", "Si", "Si", "Si", "Si", "O", "O", "O", "O", "Si", "Si", "Si", "Si", "N", "N", "N", "N", "N", "N", "N", "N", "Si", "Si", "Si", "Si", "O", "O", "O", "O", "Si", "Si", "Si", "Si", "N", "N", "N", "N", "N", "N", "N", "N", "Si", "Si", "Si", "Si", "O", "O", "O", "O", "Si", "Si", "Si", "Si", "N", "N", "N", "N", "Ru", "Ru", "Ru", "Ru", "Ru", "Ru", "Ru", "Ru", "Ru", "Ru", "Ru", "Ru", "Ru", "Ru", "Ru", "Ru", "Ru", "Ru", "Ru", "Ru", "Ru", "Ru", "Ru", "Ru", "Ru", "Ru", "Ru", "Ru", "Ru", "Ru", "Ru", "Ru", "Ru", "Ru", "Ru", "Ru", "Ru", "Ru", "Ru", "Ru", "Ru", "Ru", "Ru", "Ru", "Ru", "Ru", "Ru", "Ru", "Ru", "Ru", "Ru", "Ru"], "positions_angstrom": [[2.544, -5.568, 5.5], [2.544, -10.413, 5.5], [6.322, -5.568, 5.5], [6.322, -10.413, 5.5], [2.965, -7.06, 5.893], [2.965, -2.215, 5.893], [5.901, -7.06, 5.892], [5.901, -11.905, 5.892], [4.433, -7.669, 5.568], [4.433, -2.824, 5.568], [8.867, -4.967, 6.425], [8.867, -9.812, 6.425], [1.602, -9.708, 6.689], [1.602, -4.863, 6.689], [7.265, -9.708, 6.689], [7.265, -4.863, 6.689], [2.018, -8.028, 6.904], [2.018, -3.183, 6.904], [6.849, -8.028, 6.904], [6.849, -12.873, 6.904], [6.95, -5.59, 8.267], [6.95, -10.435, 8.267], [1.917, -5.59, 8.267], [1.917, -10.435, 8.267], [7.304, -7.266, 8.415], [7.304, -12.11, 8.415], [1.562, -7.265, 8.415], [1.562, -2.42, 8.415], [0.0, -2.687, 8.77], [0.0, -7.532, 8.77], [4.432, -5.069, 9.122], [4.433, -9.987, 9.186], [6.007, -9.708, 9.508], [6.002, -4.82, 9.478], [2.857, -9.702, 9.497], [2.856, -4.849, 9.498], [6.312, -8.011, 9.619], [6.394, -12.848, 9.672], [2.525, -8.021, 9.617], [2.494, -3.175, 9.662], [2.51, -5.597, 11.011], [2.462, -10.481, 10.993], [6.332, -5.581, 10.985], [6.398, -10.431, 11.043], [2.794, -7.27, 11.151], [2.88, -2.438, 11.183], [5.921, -7.239, 11.116], [6.047, -12.098, 11.2], [4.368, -7.498, 11.54], [4.466, -2.651, 11.476], [8.844, -5.226, 12.106], [8.893, -9.539, 11.37], [1.633, -9.736, 12.302], [1.46, -4.825, 12.173], [7.439, -9.528, 12.13], [7.222, -4.93, 12.296], [1.835, -8.056, 12.286], [2.09, -3.219, 12.512], [6.843, -7.917, 12.345], [6.888, -12.911, 12.511], [4.712, -8.887, 14.337], [5.424, -11.516, 14.367], [8.035, -12.26, 14.265], [10.872, -12.944, 14.322], [6.032, -14.046, 14.283], [8.835, -14.925, 14.355], [11.476, -15.589, 14.328], [6.794, -16.836, 14.234], [9.615, -17.502, 14.299], [12.112, -18.213, 14.31], [7.446, -19.421, 14.459], [10.166, -20.123, 14.409], [4.071, -15.991, 14.331], [12.004, -14.117, 16.345], [3.841, -11.89, 16.381], [6.592, -12.62, 16.381], [9.295, -13.344, 16.347], [4.519, -14.49, 16.341], [7.213, -15.237, 16.354], [9.985, -15.98, 16.379], [5.242, -17.085, 16.339], [7.942, -17.801, 16.367], [10.656, -18.582, 16.382], [5.83, -10.006, 16.384], [8.621, -10.778, 16.415], [11.371, -21.197, 16.393], [4.734, -8.905, 18.456], [5.416, -11.514, 18.456], [8.144, -12.259, 18.456], [10.872, -13.004, 18.456], [6.098, -14.122, 18.456], [8.826, -14.868, 18.456], [11.555, -15.613, 18.456], [6.78, -16.731, 18.456], [9.508, -17.477, 18.456], [12.237, -18.222, 18.456], [7.462, -19.34, 18.456], [10.19, -20.085, 18.456], [4.052, -15.986, 18.456], [12.009, -14.122, 20.584], [3.825, -11.886, 20.584], [6.553, -12.632, 20.584], [9.281, -13.377, 20.584], [4.507, -14.495, 20.584], [7.235, -15.24, 20.584], [9.963, -15.986, 20.584], [5.189, -17.104, 20.584], [7.917, -17.849, 20.584], [10.645, -18.595, 20.584], [5.871, -10.023, 20.584], [8.599, -10.768, 20.584], [11.327, -21.204, 20.584]]}, "run_times": ["search of a film's placings with PET-MAD (112 atoms): 59 s on 16 vCPUs (Intel Xeon).", "r²SCAN+rVV10 relaxation of a slab, 5 runs (52 to 112 atoms): 43 to 579 s each on 16 vCPUs (Intel Xeon).", "r²SCAN+rVV10 levels of a slab (112 atoms): 127 s on 16 vCPUs (Intel Xeon)."]}